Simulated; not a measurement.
{"title": "Selective deposition: a molecule's loss from a full layer of benzotriazole on amorphous Si₃N₄ with 4.3 NH₂ and 4.3 NH per nm², by H₂ [hydrogen]", "notation": "A star marks what is bound to the surface. Where an atom or a bond is called the face's, it may be the layer's.", "scope": "Only a few sorts of loss were searched, and “the by-product” is whatever leaves the layer. What leaves may be another tautomer than the inhibitor's.", "series": [{"series": "Selective deposition: a molecule's loss from a layer of benzotriazole on each surface, by H₂ [hydrogen]", "what_changes": "the surface"}, {"series": "Selective deposition: a molecule's loss from a layer of each inhibitor on amorphous Si₃N₄ with 4.3 NH₂ and 4.3 NH per nm², by H₂ [hydrogen]", "what_changes": "the inhibitor"}, {"series": "Selective deposition: a molecule's loss from a layer of benzotriazole on amorphous Si₃N₄ with 4.3 NH₂ and 4.3 NH per nm², by each co-reactant", "what_changes": "the co-reactant"}], "method": {"slab": "The slab was cut from a glass that learned NEP potentials quenched from the melt, and that r²SCAN+rVV10 relaxed to zero stress. Its lower part is held, and the cut bonds there are capped with H. The learned PET-MAD-S 1.6 annealed both the glass and the slab's top, and r²SCAN+rVV10 then chose among several forms. It carries a layer of C₆H₄N₃ from benzotriazole, held by N–Si bonds, in place of some of the face's NH₂ (benzotriazole + NH₂* → C₆H₄N₃* + NH₃), with 4 in the cell, or 3.4 per nm². Learned potentials proposed that packing, and it's full by our own criterion. For each sort of loss up to three molecules were tried, from the half that the potential finds better held (or the nearest pairs, for a disulfide), and the easiest is given. A weaker one may go sooner, and the last ones later. For this record DFT relaxed all but the 39 held atoms of the slab's 145 (Si₃₁C₂₄H₃₆N₅₄), in a periodic cell of 10.73 by 10.87 Å at 87° (1.16 nm²) that is 30 Å high.", "dft": "Plane-wave PAW DFT, with a cutoff of 510 eV (around which the plane waves fade out), the Γ point alone, Gaussian smearing of 0.01 eV and a dipole correction. Each gas is one molecule in a box, at the same cutoff. Structures were converged on r²SCAN+rVV10's own forces, to 0.03 eV/Å unless a doubt says otherwise, by our optimiser, in which a learned potential only chooses the next point. Each energy is then a single point with a search for lower electronic states, magnetic ones included. The values in HSE06-D3(BJ), optB88-vdW, rev-vdW-DF2 and ωB97M-V are such single points on r²SCAN+rVV10's structures, and not those methods' own minima or saddles.", "search_for_poses": "The bound state is the lowest unreacted one that the searches for reactions met, so only places near the reacting sites were tried.", "search_for_reactions": "The sorts of reaction were chosen by rule, from the molecule's groups and the face's sites. Each was searched with the potential PET-MAD (PET-MAD-S 1.6, learned from r²SCAN without spin), with D3(BJ) added, from many docked starts at a few sites of each kind, by climbing from half-made bonds and by driving them. DFT followed the likeliest paths of the likeliest sorts, going by their tops and by how firmly their products are held. A product is its own path's, and a lower one may lie at another site. A saddle has a negative curvature in DFT, and was followed down on both sides. No barrier was searched for between the gas, the bound state and a path's own start. A lower path, or another reaction altogether, may exist.", "warnings": "The optimiser's points go through the program's interface for dynamics, which can warn of a trajectory's energy whenever the search jumps to an unrelated structure. A real change of electronic state at a given structure shows against its single point, and is then listed as a doubt.", "states": "All of these are r²SCAN+rVV10's, unless a key names another method. An atom's number is its place in the cell, and a bonded neighbour is any atom within about 1.3 times the sum of the covalent radii, which at a saddle can be a mere contact. Energies count from the surface before the step, with any arriving gas far away. An imaginary wavenumber is from DFT's curvature along a direction that the optimiser's model gave, so its size is a lower limit. A slab's gap and edges are those of the whole thin slab at its k-points, surface states and underside included, so they aren't the material's own. Where a molecule has no bound empty level, its LUMO is a state of its box. The dipole is the whole cell's, and is positive where its positive end is on top. Lists of vibrations hold the other atoms still, and so can give a smaller imaginary one. Positions are those of the molecule and the atoms that hold it, with the vacuum along +z."}, "known_errors": ["This method's transition states missed our check against measurements: r²SCAN+rVV10 put 18 of 19, mostly of small molecules on silicon and metals, lower against the gas than experiments do, and was off by 0.38 eV on average (76% of their mean size, or 3.7 decades in a rate at 250 °C), and rev-vdW-DF2 by 0.30 eV (59%). A second check judged r²SCAN+rVV10's mean errors by pass marks that we fixed beforehand. Its measurements are mostly of small molecules, and its desorptions mostly of weakly bound ones, near 200 K. The 55 free-energy barriers to desorption from metals were 22% off, mostly too high, which passes, but is no better than guessing one value for all (rev-vdW-DF2 was 30% off, mostly too low, and misses). Without Au and Ag r²SCAN+rVV10's error is 32%, which would miss. The 31 on bare oxides and graphite were 18% off, which passes (rev-vdW-DF2 was 29% off, and misses). The 20 prefactors of desorption were 1.5 decades off, mostly too high, which only just passes, but is no better than guessing one value for all. The 16 free-energy barriers to a first reaction on metals were 26% off, mostly too low, which misses (rev-vdW-DF2 was 26% off, mostly too low, and misses). The 14 free-energy barriers to a layer's decomposition on metals were 51% off, mostly too high, which misses, and is no better than guessing one value for all (rev-vdW-DF2 was 50% off, and misses). The worst was four times too high, in a perfect layer that left its fragments no free site, and 3 more layers gave no value. The 10 chances that a precursor reacts at a collision were 4.2 decades off, too high in 8, which misses, and is no better than guessing one value for all (rev-vdW-DF2 was 4.0 decades off, too high in 8, and misses). About half of those references are our estimates from the dose that saturates a face, whereas the calculation is for its best site. The 12 chances that H₂ or CH₄ reacts at a collision with a metal were 1.6 decades off, too high in 12, which passes (rev-vdW-DF2 was 1.0 decades off, too high in 10, and passes). The 43 full layers' densities were 27% off, which misses. On metals the outcome was right for 42 of 43 molecules that react on heating, and 18 of 27 that leave whole, which misses. Another 5 of its slowest cases hadn't ended. No rate was checked for a precursor of Mo, Ru or Hf, on a native oxide, or for any precursor on a layer.", "Outside the rates, energies are electronic ones, extrapolated to no smearing, with no zero-point, thermal or entropy terms and no spin–orbit coupling. They hold for this slab and coverage, and the slab's size wasn't varied for this case.", "The layer is one small, perfect patch, and its neighbours' rearranging adds noise to every energy. A molecule beside a gap, a step or an earlier loss may go much sooner. One that has made further bonds to the face or to its neighbours, which this layer leaves out, may go much later.", "These are calculated steps on ideal slabs, and no forecast of whether or where a film grows, even where the methods agree. A rule that we built on such steps called 22 of 50 published cases of selective deposition rightly (44%), where always saying “no selectivity” gets 25.", "The Si₃N₄ slab isn't in its lowest form. The values here count from the slab as it was prepared, unless they say otherwise."], "doubts": ["This is one patch of 1.2 nm² of one glass, whose sites differ from each other and from other patches'. Its top has tetrahedra that share an edge, which may be unusually reactive.", "Some of these results are doubtful; see the notes after them."], "binding": {"value": {"quantity": "adsorption energy, which is negative where it binds. With its sign turned it's the barrier to desorption, if none lies in the way of adsorption", "eV": {"r²SCAN+rVV10": -0.13, "HSE06-D3(BJ)": -0.14, "optB88-vdW": -0.19, "rev-vdW-DF2": -0.14, "ωB97M-V": -0.17}, "agreement": "The slab's 5 methods with dispersion agree on the sign, and span 0.06 eV, or 46% of r²SCAN+rVV10's value."}, "held_by": "no bond or hydrogen bond, going by distances", "shortest_distances_Å": {"its H to the face's N": 2.92}, "states": {"the surface alone": {"bonded_neighbours_Å": {"N70": "Si69 1.74, Si71 1.76, Si60 1.79", "N125": "N124 1.33, N126 1.33, Si71 1.79"}, "bader_charges_e": {"N70": -2.38, "N125": -0.6}, "gap_eV": {"r²SCAN+rVV10": 2.67, "HSE06-D3(BJ)": 3.65}, "band_edges_from_the_vacuum_eV": {"r²SCAN+rVV10": {"highest_filled": -4.94, "lowest_empty": -2.27}, "HSE06-D3(BJ)": {"highest_filled": -5.56, "lowest_empty": -1.91}}, "dipole_e_Å": 0.21}, "the free molecule": {"bonded_neighbours_Å": {"H146": "H147 0.74"}, "bader_charges_e": {"H146": 0.0}, "homo_lumo_gap_eV": {"r²SCAN+rVV10": 10.91, "HSE06-D3(BJ)": 11.49}}, "the bound molecule": {"bonded_neighbours_Å": {"N70": "Si69 1.74, Si71 1.76, Si60 1.79", "N125": "N126 1.33, N124 1.33, Si71 1.80", "H146": "H147 0.75"}, "bader_charges_e": {"N70": -2.37, "N125": -0.6, "H146": 0.01, "sum over the atoms from the gas": 0.0}, "gap_eV": {"r²SCAN+rVV10": 2.68, "HSE06-D3(BJ)": 3.67}, "dipole_e_Å": 0.2}}, "vibrations": {"method": "r²SCAN+rVV10, harmonic, with imaginary wavenumbers written as negative", "moving_atoms": "H2", "zero_point_energy_less_the_reactants_eV": 0.05, "wavenumbers_per_cm": [4351, 288, 210, 191, 133, 107]}, "positions_Å": "Si60 3.79 -0.15 12.25; Si69 1.54 -1.48 12.84; N70 2.35 -0.01 13.30; Si71 1.28 1.39 13.19; N124 1.25 2.74 15.62; N125 0.81 1.71 14.89; N126 -0.01 0.85 15.49; H146 3.12 0.28 16.10; H147 3.31 0.67 16.70"}, "reactions": [{"sort": "the group's replacement by the co-reactant", "equation": "C₆H₄N₃* + H₂ → benzotriazole + H*", "reacting_bonds": {"where_the_path's_search_began": "at a Si atom bonded to four N, for the second molecule that was tried", "bonds_to_form": ["H147–N98", "H146–Si63"], "bonds_to_break": ["H146–H147", "N99–Si63"]}, "outcome": "One saddle was found on the path.", "values": [{"quantity": "barrier, from the bound molecule to the highest saddle", "eV": {"r²SCAN+rVV10": 2.35, "HSE06-D3(BJ)": 2.33, "optB88-vdW": 2.45, "rev-vdW-DF2": 2.33, "ωB97M-V": 2.59}, "agreement": "The slab's 5 methods with dispersion span 0.26 eV, or 11% of r²SCAN+rVV10's value."}, {"quantity": "energy of the highest saddle, from the reactants apart", "eV": {"r²SCAN+rVV10": 2.23, "HSE06-D3(BJ)": 2.19, "optB88-vdW": 2.26, "rev-vdW-DF2": 2.19, "ωB97M-V": 2.42}, "agreement": "The slab's 5 methods with dispersion agree on the sign, and span 0.23 eV, or 10% of r²SCAN+rVV10's value."}, {"quantity": "reaction energy with all the products on the surface, from the reactants apart", "eV": {"r²SCAN+rVV10": 0.2, "HSE06-D3(BJ)": 0.13, "optB88-vdW": 0.19, "rev-vdW-DF2": 0.22, "ωB97M-V": 0.11}, "agreement": "The slab's 5 methods with dispersion agree on the sign, and span 0.11 eV, or 55% of r²SCAN+rVV10's value."}, {"quantity": "reaction energy with the by-product in the gas, from the reactants apart", "eV": {"r²SCAN+rVV10": 1.2, "HSE06-D3(BJ)": 1.19, "optB88-vdW": 1.36, "rev-vdW-DF2": 1.09, "ωB97M-V": 1.32}, "agreement": "The slab's 5 methods with dispersion agree on the sign, and span 0.27 eV, or 22% of r²SCAN+rVV10's value."}, {"quantity": "desorption energy of the by-product, which includes the surface's relaxation afterwards, with no barrier searched for", "eV": {"r²SCAN+rVV10": 1.01, "HSE06-D3(BJ)": 1.07, "optB88-vdW": 1.17, "rev-vdW-DF2": 0.87, "ωB97M-V": 1.22}, "agreement": "The slab's 5 methods with dispersion agree on the sign, and span 0.35 eV, or 35% of r²SCAN+rVV10's value."}], "states": [{"state": "the path's start", "is": "a minimum", "energy_eV": -0.09, "lengths_Å": {"H147–N98": 3.29, "H146–Si63": 5.73, "H146–H147": 0.74, "N99–Si63": 1.82}}, {"state": "the saddle", "is": "a saddle", "energy_eV": 2.23, "lengths_Å": {"H147–N98": 1.23, "H146–Si63": 1.74, "H146–H147": 1.01, "N99–Si63": 2.0}, "angles_deg": {"H146–H147–N98": 139, "H147–H146–Si63": 116, "N99–Si63–H146": 71}, "imaginary_wavenumber_per_cm": 910, "bonded_neighbours_Å": {"Si63": "H146 1.74, N66 1.74, N53 1.78, N45 1.82, N99 2.00", "N98": "H147 1.23, N99 1.34, C97 1.35", "N99": "N100 1.30, N98 1.34, Si63 2.00", "H146": "Si63 1.74", "H147": "N98 1.23"}, "bader_charges_e": {"Si63": 3.11, "N98": -0.77, "N99": -0.41, "H146": -0.53, "H147": 0.41}, "gap_eV": {"r²SCAN+rVV10": 2.46, "HSE06-D3(BJ)": 3.44}, "dipole_e_Å": 0.39}, {"state": "the path's end", "is": "a minimum", "energy_eV": 0.2, "lengths_Å": {"H147–N98": 1.03, "H146–Si63": 1.48, "H146–H147": 2.21, "N99–Si63": 3.42}, "bonded_neighbours_Å": {"Si63": "H146 1.48, N53 1.75, N45 1.76, N66 1.76", "N98": "H147 1.03, N99 1.34, C97 1.36", "N99": "N100 1.29, N98 1.34", "H146": "Si63 1.48", "H147": "N98 1.03"}, "bader_charges_e": {"Si63": 3.1, "N98": -0.85, "N99": -0.06, "H146": -0.72, "H147": 0.51}, "gap_eV": {"r²SCAN+rVV10": 2.51, "HSE06-D3(BJ)": 3.5}, "dipole_e_Å": 0.42}, {"state": "the surface after the step", "is": "a minimum", "lengths_Å": {"H146–Si63": 1.48}, "bonded_neighbours_Å": {"Si63": "H146 1.48, N53 1.76, N66 1.76, N45 1.77", "H146": "Si63 1.48"}, "bader_charges_e": {"Si63": 3.1, "H146": -0.71}, "gap_eV": {"r²SCAN+rVV10": 2.68, "HSE06-D3(BJ)": 3.67}, "band_edges_from_the_vacuum_eV": {"r²SCAN+rVV10": {"highest_filled": -4.94, "lowest_empty": -2.26}, "HSE06-D3(BJ)": {"highest_filled": -5.56, "lowest_empty": -1.9}}, "dipole_e_Å": 0.22}, {"state": "the leaving gas", "is": "a molecule of C₆H₅N₃", "lengths_Å": {"H147–N98": 1.01}, "bonded_neighbours_Å": {"N98": "H147 1.01, C97 1.36, N99 1.36", "N99": "N100 1.29, N98 1.36", "H147": "N98 1.01"}, "bader_charges_e": {"N98": -0.84, "N99": -0.05, "H147": 0.45}, "homo_lumo_gap_eV": {"r²SCAN+rVV10": 4.18, "HSE06-D3(BJ)": 4.96}}], "vibrations_at_its_top": {"method": "r²SCAN+rVV10, harmonic, with imaginary wavenumbers written as negative", "moving_atoms": "C6H6N3Si", "zero_point_energy_less_the_reactants_eV": 0.15, "wavenumbers_per_cm": [3220, 3187, 3180, 3166, 2009, 1767, 1635, 1594, 1517, 1467, 1424, 1372, 1334, 1308, 1270, 1190, 1186, 1166, 1145, 1126, 1038, 1007, 1000, 961, 924, 864, 809, 791, 771, 759, 684, 649, 587, 579, 577, 547, 471, 449, 405, 300, 291, 194, 149, 127, 109, 63, 50, -874]}, "positions_Å": {"the saddle": "N45 2.30 5.32 11.32; N53 -0.17 4.13 11.82; Si63 1.47 4.24 12.52; N66 2.27 2.69 12.64; C94 3.32 8.59 16.80; C95 2.15 8.15 17.45; C96 1.41 7.07 17.00; C97 1.89 6.44 15.84; N98 1.39 5.47 15.05; N99 2.22 5.33 14.01; N100 3.25 6.12 14.06; C101 3.08 6.86 15.19; C102 3.81 7.96 15.67; H103 3.83 9.47 17.18; H104 1.80 8.70 18.32; H105 0.50 6.75 17.48; H106 4.68 8.32 15.15; H146 0.63 3.83 13.98; H147 0.70 4.50 14.72", "the surface after the step": "N45 2.31 5.34 11.27; N53 -0.21 4.11 11.82; Si63 1.45 4.28 12.39; N66 2.23 2.72 12.60; H146 1.42 4.95 13.70"}}], "rates": {"about": "Rates are by transition-state theory, from each named method's energies on r²SCAN+rVV10's structures, with a value for each temperature. The spread is the range of the methods' logarithms. rev-vdW-DF2 and optB88-vdW are close kin, so their agreement shows little. Gases are ideal, with their translation, rigid rotation, symmetry number and spin. Calculated vibrations are r²SCAN+rVV10's harmonic ones, of the whole molecule and of the surface's light atoms that it engages. A small imaginary one counts as real, and any under 50 cm⁻¹ is raised to that. Every site is taken to cover 0.2 nm², to match the calculated one, to ignore its neighbours and to trap each molecule that strikes it while it's empty. Desorption follows from that by detailed balance. “At once” marks a constant over kT/h, about 10¹³ s⁻¹, where this theory fails and no spread is given. A reaction's rate is how fast an unreacted site is converted for good, if that were its only reaction. A layer's group that leaves as a molecule counts as lost only once it's in the gas. The rate includes the wait for a molecule, so it can't exceed the collisions, and methods that all reach that limit may still differ on the barrier. Tunnelling, other conformers and a weakly bound molecule's free gliding are left out, so the spread isn't the whole error. These are single steps on an ideal face, and not rates of growth.", "celsius": [150, 250, 350, 450], "gas_pressure_Pa": 10, "log10_collisions_with_a_site_per_second": [5.3, 5.2, 5.2, 5.1], "the_whole_molecule": {"vibrations": "calculated", "entropy_of_adsorption_J_per_mol_K_at_250_C_and_1_bar": -74, "desorption": {"log10_prefactor_per_second_at_250_C": 12.9, "arrhenius_activation_energy_eV_at_250_C": {"r²SCAN+rVV10": 0.04, "rev-vdW-DF2": 0.05, "optB88-vdW": 0.1, "HSE06-D3(BJ)": 0.05, "ωB97M-V": 0.08}, "log10_rate_constant_per_second": {"r²SCAN+rVV10": [12.4, 12.5, 12.6, 12.6], "rev-vdW-DF2": [12.2, 12.4, 12.4, 12.5], "optB88-vdW": [11.7, 12.0, 12.1, 12.2], "HSE06-D3(BJ)": [12.3, 12.4, 12.5, 12.5], "ωB97M-V": [12.0, 12.1, 12.2, 12.3], "spread": [0.7, 0.5, 0.5, 0.4]}}, "log10_share_of_sites_taken_if_it_did_not_react": {"r²SCAN+rVV10": [-7.2, -7.3, -7.4, -7.4], "rev-vdW-DF2": [-7.0, -7.2, -7.3, -7.3], "optB88-vdW": [-6.5, -6.7, -6.9, -7.0], "HSE06-D3(BJ)": [-7.0, -7.2, -7.3, -7.4], "ωB97M-V": [-6.7, -6.9, -7.1, -7.2], "spread": [0.7, 0.6, 0.5, 0.4]}}, "reactions": [{"equation": "C₆H₄N₃* + H₂ → benzotriazole + H*", "vibrations": "calculated", "over_its_transition_state_from_the_bound_molecule": {"log10_prefactor_per_second_at_250_C": 10.1, "arrhenius_activation_energy_eV_at_250_C": {"r²SCAN+rVV10": 2.35, "rev-vdW-DF2": 2.33, "optB88-vdW": 2.45, "HSE06-D3(BJ)": 2.33, "ωB97M-V": 2.59}, "log10_rate_constant_per_second": {"r²SCAN+rVV10": [-17.9, -12.6, -8.9, -6.3], "rev-vdW-DF2": [-17.6, -12.3, -8.7, -6.2], "optB88-vdW": [-19.1, -13.5, -9.7, -7.0], "HSE06-D3(BJ)": [-17.7, -12.4, -8.8, -6.2], "ωB97M-V": [-20.7, -14.8, -10.8, -7.9], "spread": [3.1, 2.5, 2.1, 1.7]}}, "log10_reverse_rate_constant_per_second": {"r²SCAN+rVV10": [-10.5, -6.2, -3.2, -1.1], "rev-vdW-DF2": [-9.8, -5.5, -2.7, -0.6], "optB88-vdW": [-11.0, -6.6, -3.5, -1.3], "HSE06-D3(BJ)": [-11.0, -6.5, -3.5, -1.3], "ωB97M-V": [-13.9, -8.9, -5.5, -3.0], "spread": [4.1, 3.4, 2.8, 2.4]}, "desorption_of_its_by_product": {"log10_prefactor_per_second_at_250_C": 17.7, "arrhenius_activation_energy_eV_at_250_C": {"r²SCAN+rVV10": 0.89, "rev-vdW-DF2": 0.76, "optB88-vdW": 1.06, "HSE06-D3(BJ)": 0.95, "ωB97M-V": 1.11}, "log10_rate_constant_per_second": {"r²SCAN+rVV10": [7.0, 9.1, 10.4, 11.4], "rev-vdW-DF2": [8.7, 10.4, 11.6, 12.4], "optB88-vdW": [5.1, 7.5, 9.1, 10.3], "HSE06-D3(BJ)": [6.3, 8.5, 10.0, 11.0], "ωB97M-V": [4.5, 7.0, 8.7, 9.9], "spread": [4.2, 3.4, 2.9, 2.5]}}, "log10_chance_that_a_colliding_molecule_reacts_before_it_leaves": {"r²SCAN+rVV10": [-30.4, -25.1, -21.5, -18.9], "rev-vdW-DF2": [-29.9, -24.7, -21.2, -18.6], "optB88-vdW": [-30.8, -25.4, -21.8, -19.1], "HSE06-D3(BJ)": [-30.0, -24.8, -21.2, -18.7], "ωB97M-V": [-32.7, -27.0, -23.1, -20.3], "spread": [2.8, 2.3, 1.9, 1.7]}, "log10_rate_per_site_per_second": {"r²SCAN+rVV10": [-25.1, -19.9, -16.3, -13.8], "rev-vdW-DF2": [-24.6, -19.5, -16.0, -13.5], "optB88-vdW": [-25.5, -20.2, -16.6, -14.0], "HSE06-D3(BJ)": [-24.7, -19.5, -16.1, -13.5], "ωB97M-V": [-27.4, -21.7, -17.9, -15.1], "spread": [2.8, 2.2, 1.9, 1.6]}}]}, "notes_on_the_results": {"doubts": ["The layer is crowded, in that its weakest molecule gains 0.5 eV less than a lone one in r²SCAN+rVV10. Any one molecule's loss can relieve that, so a fast loss may only thin the layer."]}, "run_times": ["r²SCAN+rVV10 relaxation, with the learned potential PET-MAD choosing the steps, 5 runs (133 to 147 atoms): 58 to 86 s each on 16 vCPUs (AMD EPYC, Intel Xeon).", "r²SCAN+rVV10 single point, with a search for lower electronic states, 8 runs (133 to 147 atoms): 54 to 128 s each on 16 vCPUs (AMD EPYC, Intel Xeon).", "r²SCAN+rVV10 relaxation of a molecule in the DFT code, with the learned potential PET-MAD choosing the steps, 2 runs (2 to 14 atoms): 15 to 56 s each on 8 vCPUs (AMD EPYC).", "r²SCAN+rVV10 single point of a molecule in the DFT code, with a search for lower electronic states, 2 runs (2 to 14 atoms): 15 to 56 s each on 8 vCPUs (AMD EPYC).", "search for the step's paths with the learned potential PET-MAD and D3(BJ) (147 atoms): 8,505 s on 32 vCPUs (AMD EPYC).", "r²SCAN+rVV10 search for saddles and their ends in the DFT code, with the learned potential PET-MAD choosing the steps (147 atoms): 715 s on 16 vCPUs (AMD EPYC).", "anneals by molecular dynamics, and relaxations with a learned potential, and not DFT (133 atoms): 72 s on one shared H100.", "rev-vdW-DF2 single point of a molecule in the DFT code, with a search for lower electronic states, 2 runs (2 to 14 atoms): 9 to 27 s each on 8 vCPUs (AMD EPYC).", "optB88-vdW single point of a molecule in the DFT code, with a search for lower electronic states, 2 runs (2 to 14 atoms): 10 to 32 s each on 8 vCPUs (AMD EPYC).", "HSE06-D3(BJ) single point of a molecule in the DFT code, with a search for lower electronic states, 2 runs (2 to 14 atoms): 16 to 39 s each on 8 vCPUs (AMD EPYC, Intel Xeon).", "ωB97M-V single point of a molecule in the DFT code, with a search for lower electronic states, 2 runs (2 to 14 atoms): 22 to 144 s each on 8 vCPUs (AMD EPYC).", "rev-vdW-DF2 single point, with a search for lower electronic states (145 atoms): 137 s on 16 vCPUs (Intel Xeon).", "optB88-vdW single point, with a search for lower electronic states (145 atoms): 43 s on 16 vCPUs (AMD EPYC).", "HSE06-D3(BJ) single point, with a search for lower electronic states (145 atoms): 13 s on one H200.", "ωB97M-V single point, with a search for lower electronic states (145 atoms): 23 s on one H200.", "rev-vdW-DF2 single points on 4 structures in the DFT code, with a search for lower electronic states (147 atoms): 188 s on 16 vCPUs (Intel Xeon).", "optB88-vdW single points on 4 structures in the DFT code, with a search for lower electronic states (147 atoms): 214 s on 16 vCPUs (AMD EPYC).", "HSE06-D3(BJ) single points on 4 structures in the DFT code, with a search for lower electronic states (147 atoms): 56 s on one H200.", "ωB97M-V single points on 4 structures in the DFT code, with a search for lower electronic states (147 atoms): 90 s on one H200.", "r²SCAN+rVV10 force constants by finite differences in the DFT code, 9 runs (133 to 147 atoms): 115 to 663 s each on 16 vCPUs (AMD EPYC, Intel Xeon).", "r²SCAN+rVV10 force constants by finite differences in the DFT code, 2 runs (2 to 14 atoms): 29 to 519 s each on 8 vCPUs (AMD EPYC)."]}